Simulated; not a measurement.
{"formula": "AuScTe2", "space_group": "P-42_1m", "property": "piezoelectric response", "method": {"name": "r²SCAN+rVV10, from the Berry phases and stresses of strained cells, the Born charges and the vibrations at Γ, at 0 K, with the response to a field in r²SCAN", "program": "dft", "known_error": "In our tests of r²SCAN on three crystals like wurtzite, d₃₃ was 2 to 20% from the measured one, and a soft crystal's coefficients, or those whose electrons' and atoms' parts largely cancel, can be much further off."}, "notes": ["The coefficients are the independent ones of one domain, in Voigt's notation, with x along a and y in the plane of a and b. e is for a held strain, and d for a free crystal. Both change sign in the inverted crystal.", "The remaining notes are on the crystal's structure and ground state.", "The ground state's two gaps alone don't show whether spin–orbit coupling has inverted the bands.", "Without spin–orbit coupling, a narrow gap in r²SCAN+rVV10 of a compound of Sb, Te, Hg or Tl can be too wide as well as too narrow.", "With spin–orbit coupling a gap in r²SCAN+rVV10 is usually too narrow, unless the bands are inverted, so it needn't be nearer the real one than the gap without."], "caution": "Some of these results are doubtful; see the notes after them.", "values": {"largest_longitudinal_e_C_per_m2": 0.83, "largest_longitudinal_d_pC_per_N": 11.8, "largest_shear_d_pC_per_N": 21.8, "size_of_hydrostatic_d_pC_per_N": 0.0, "largest_longitudinal_g_mV_m_per_N": 51.6, "largest_thickness_coupling_k2_percent": 3.0, "largest_shear_thickness_coupling_k2_percent": 6.8, "largest_clamped_film_e31f_C_per_m2": 0.84, "largest_harvesting_figure_GPa": 4.1, "e_C_per_m2": {"e14": -0.66, "e36": -0.84}, "d_pC_per_N": {"d14": -21.8, "d36": -17.8}, "elastic_constants_GPa": {"C11": 81.6, "C12": 44.6, "C13": 48.2, "C33": 79.6, "C44": 30.2, "C66": 47.4}}, "structure": {"cell": {"a": 6.575, "c": 4.742}, "sites": [["Au", "2a", 0, 0, 0], ["Sc", "2c", 0, 0.5, 0.1677], ["Te", "4e", 0.1998, 0.6998, 0.6944]], "relaxed_in": "r²SCAN+rVV10", "starting_structure": "a calculated one from the Alexandria database"}, "ground_state": {"method": "r²SCAN+rVV10", "program": "dft", "energy_above_hull_meV_per_atom": 61, "magnetic_order": "none"}, "notes_on_the_results": {"notes": ["The longitudinal e is largest in size along (x, y, z) = (0.58, 0.58, 0.58), at −0.83 C/m². Of that, −0.22 comes from the electrons with the atoms held, and −0.61 from the atoms' shifts.", "A plate's most nearly longitudinal thickness vibration has a coupling k² of up to 3.0%, with the plate's normal along (x, y, z) = (0.55, 0.55, 0.64). Along it, the static permittivity with the cell held is 23.9, and the stiffness against stretching is 105 GPa. A shear thickness vibration's k² is up to 6.8%, with the normal along (x, y, z) = (0.64, 0.00, 0.77). Its motion is along (x, y, z) = (0.00, 1.00, 0.00), with an e of 0.74 C/m² in size and a stiffness at zero field of 37.2 GPa. The static permittivity along that normal is 22.6.", "In a film that its substrate holds in the plane, the transverse coefficient e₃₁,f, which is the charge on its faces for a stretch in the plane, is up to 0.84 C/m² in size, with the film's normal along c. With that normal, e₃₁,f is −0.84 C/m² for a stretch along (x, y, z) = (0.71, 0.71, 0.00), against +0.84 for one across that. Of the −0.84, −0.42 comes from the electrons with the atoms held, and −0.42 from the atoms' shifts, to which the vibration at 198 cm⁻¹ (79% Sc and 20% Te, by kinetic energy) gives −0.50. The harvesting figure e₃₁,f²/ε is up to 4.1 GPa, with the normal along c, where the film's relative permittivity is 19.7.", "In size, the largest longitudinal d is 11.8 pC/N, along (x, y, z) = (0.58, 0.58, 0.58). The largest voltage coefficient g of a plate with electrodes on its faces, which is d over the free crystal's permittivity, both along its normal, is 51.6 mV m/N, along (x, y, z) = (0.56, 0.56, 0.61). The largest shear coefficient of any cut is 21.8 pC/N in size, with the field along a, and the shear in the plane normal to the field. The crystal isn't polar, so an equal pressure on all sides gives no polarisation.", "Spin–orbit coupling may invert the bands, and these values, which leave it out, could then be far off."]}, "run_times": {"this_property": ["r²SCAN+rVV10 finite-difference Γ-point phonons with their ground state (8 atoms, 180 k-points): 85 s on 16 vCPUs (Intel Xeon).", "r²SCAN DFPT permittivity and Born charges with their ground state (8 atoms, 180 k-points, further k-points of its own for the field's response): 48 s on 16 vCPUs (AMD EPYC).", "r²SCAN+rVV10 single point with Berry-phase polarisation (8 atoms, 490 k-points): 43 s on 4 vCPUs (Intel Xeon).", "r²SCAN+rVV10 single point with Berry-phase polarisation, 4 runs (8 atoms, 490 k-points): 14 to 38 s each on 16 vCPUs (Intel Xeon), summing to 94 s.", "Together these used 63 vCPU-minutes."]}}